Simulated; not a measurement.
{"formula": "Sr2Ag2Sn", "space_group": "C2/c", "property": "surface energy and work function", "of": {"face": "(1 1 0)", "termination": "half a plane of Sr, with Ag at 1.18 Å beneath it as cut"}, "method": {"name": "r²SCAN on a slab", "program": "dft", "known_error": "In our r²SCAN tests, work functions were 0.2 eV too low on average and up to 0.7 (37 faces of 16 crystals), and five elements' mean surface energies within 21% of measurement; compounds' are untested."}, "notes": ["The surface stress is rough: in our test on one face of a metal, it went from 0.8 to 1.9 N/m with the mesh and the thickness.", "The cut leaves half of one plane on each side, and a face that ends in a whole plane can have very different values.", "The cut breaks 15.1 Sr–Ag (3.27 to 3.39 Å), 13.2 Sr–Sr (3.86 to 4.04 Å), 11.3 Sr–Sn (3.53 to 3.77 Å) and 1.9 Ag–Ag (2.79 Å) bonds per nm², for the two new faces together.", "The slab is bare and stoichiometric. A learned potential (PET-OMat) chose its cut and starting positions, from which r²SCAN relaxed it. A reconstruction may have been missed, and no other thickness was tried.", "The values leave out spin–orbit coupling."], "structure": {"cell": {"a": 10.635, "b": 6.08, "c": 8.901, "beta": 104.94}, "sites": [["Sr", "8f", 0.1506, 0.1449, 0.1507], ["Ag", "8f", 0.1357, 0.3661, 0.4955], ["Sn", "4e", 0, 0.6692, 0.25]], "relaxed_in": "r²SCAN", "starting_structure": "a calculated one from the Open Quantum Materials Database", "slab": {"atoms": 30, "thickness_A": 15.7, "surface_cell": {"a": 6.13, "b": 8.9, "gamma": 102.9}}}, "values": {"surface_energy_J_per_m2": 0.72, "work_function_eV": 2.06, "tensile_surface_stress_averaged_over_directions_N_per_m": 0.8, "outer_atoms_move_out_from_slab_middle_A": {"Sr": -0.14}}, "ground_state": {"method": "r²SCAN", "program": "dft", "energy_above_hull_meV_per_atom": 10, "magnetic_order": "none"}, "notes_on_the_results": {"notes": ["Another cut of this face gives 0.8 J/m², as the mean of its two sides."]}, "run_times": {"this_property": ["The learned potential PET-OMat, first guess at the structure, which DFT may not use (10 atoms): 8 s on 4 vCPUs (AMD EPYC).", "The learned potential PET-OMat, screening and relaxations of candidate slabs, 3 runs (at most 112 atoms): from 34 s (1 face) to 4.6 min (15 faces) on 16 vCPUs, summing to 6.2 min.", "r²SCAN relaxation in a fixed cell, 6 runs (cell with vacuum): from 70 s (20 atoms, 36 k-points, 4 steps) to 3.3 min (40 atoms, 24 k-points, 5 steps) on 16 vCPUs (Intel Xeon), summing to 14 min.", "r²SCAN single point, 10 runs: from 35 s (10 atoms, 648 k-points) to 3.6 min (40 atoms, 54 k-points, cell with vacuum) on 16 vCPUs, summing to 18 min.", "Together these used 10 vCPU-hours.", "These runs were for 6 cuts of its faces together."]}}